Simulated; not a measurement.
{"formula": "SrCo3Ge2", "space_group": "P6_3/mmc", "property": "Bader charges", "method": {"name": "r²SCAN, with Bader's analysis of the density", "program": "our DFT code", "known_error": "In our tests on over 100 crystals, our DFT code's and VASP's mean charges of an element differed by 0.01 e in the median, and by about 0.3 e at most, in perchlorates, where our DFT code's match a calculation with all the electrons."}, "notes": ["Sites are numbered by element in the order of the structure's list, and are given only where an element's atoms differ by 0.05 e or more.", "A Bader charge is not an oxidation state: in a salt it's usually smaller, and in an alloy it also counts how the atoms share the space.", "Our own script averages the atoms' charges, and gives any maximum of the density on a bond between two like atoms of a non-metal or metalloid to those atoms.", "Electrons between the atoms, as in an electride, count as an atom's unless the density has a maximum there.", "The remaining notes are on the crystal's structure and ground state.", "r²SCAN puts the magnetic metals Cr, Fe and Co too low in energy beside many of their compounds, so one that has been made can seem unstable, most of all where that element is among its competing phases.", "r²SCAN can give a metal moments that are too large, or that the real one lacks, and can choose the wrong order."], "structure": {"cell": {"a": 4.017, "c": 14.609}, "sites": [["Sr", "2b", 0, 0, 0.25], ["Co", "2a", 0, 0, 0], ["Co", "4f", "1/3", "2/3", 0.056], ["Ge", "4f", "1/3", "2/3", 0.605]], "relaxed_in": "r²SCAN", "starting_structure": "a calculated one from the Alexandria database"}, "values": {"mean_charges_e": {"Sr": 1.34, "Co": -0.05, "Ge": -0.59}, "charges_of_unlike_sites_e": {"Co1": 0.26, "Co2": -0.21}, "mean_basin_volumes_Å3": {"Sr": 19.4, "Co": 13.1, "Ge": 21.6}}, "ground_state": {"method": "r²SCAN", "program": "our DFT code", "energy_above_hull_meV_per_atom": 42, "magnetic_order": "antiferromagnetic"}, "run_times": {"this_property": ["Our DFT code, r²SCAN single point with Bader charges (12 atoms, 576 k-points, spin-polarised): 75 s on 16 vCPUs (Intel Xeon)."]}}